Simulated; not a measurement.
{"formula": "Sr4SnSe5", "space_group": "I4", "property": "orbital make-up of the electronic states", "method": {"name": "r²SCAN+rVV10, with Löwdin's projections of the states", "program": "our DFT code", "known_error": "In our tests on 61 crystals, our DFT code and VASP agreed within 0.05 eV on a centre and 1 point on a share nine times in ten, but another choice of orbitals often changes a share by 10 to 60% of itself, and typically moves a centre by 0.1 eV, or by 0.3 for an early metal's d and 0.7 for a metal's p."}, "notes": ["Our DFT code projects the states on free atoms' orbitals, made orthogonal by Löwdin's method, and our own script averages over energy, so counts and shares are approximate.", "A shell's centre is the mean energy of the middle 80% of its filled states, over all its element's atoms, and its marks are the means around their 10% and 90% points. Its count includes its share of the bonds, so a formally empty shell has one too.", "Energies are from the valence-band top, and states are counted down to −17 eV. A shell may have gaps between its marks, so its centre is a mean and needn't be a level. Weight in a distant band can pull a mark far out, and the centre too.", "The shares of the highest filled and the lowest empty state are means over any states that are degenerate with them. Those within 0.3 eV can differ, since a flatter band nearby can outweigh that state.", "The rest of the states lies in shells that aren't named, such as most elements' outer s, or in no orbital, as between the atoms. Most metals' empty p shells aren't projected on, so their neighbours' counts and shares take in part of that weight.", "The empty d shell of Sr is projected on for the shares, and not for the counts.", "The d shell of Sr is wide enough to take in part of the neighbours' states, so its weight in the filled states can be too high.", "These states are calculated without spin–orbit coupling, which would split Se 4p and Sn 5p.", "The remaining notes are on the crystal's structure and ground state.", "The gap in r²SCAN+rVV10 is typically 20 to 30% too narrow, by our tests."], "structure": {"cell": {"a": 9.817, "c": 6.231}, "sites": [["Sr", "8c", 0.1011, 0.2995, 0], ["Sn", "2a", 0, 0, 0.4824], ["Se", "2a", 0, 0, 0.0397], ["Se", "8c", 0.0993, 0.2984, 0.4988]], "relaxed_in": "r²SCAN+rVV10", "starting_structure": "a calculated one from the Alexandria database"}, "values": {"filled_shells": {"Sn 5s": {"electrons_per_atom": 1.9, "centre_eV": -5.33, "lower_mark_eV": -7.9, "upper_mark_eV": -0.4}, "Sn 5p": {"electrons_per_atom": 1.7, "centre_eV": null, "lower_mark_eV": null, "upper_mark_eV": -1.5}, "Se 4p": {"electrons_per_atom": 5.2, "centre_eV": -1.97, "lower_mark_eV": -3.1, "upper_mark_eV": -1.1}}, "shares_within_0.3_eV_of_the_valence_band_top_percent": {"Se 4p": 48, "Sn 5s": 29, "Sr 4d": 12, "Sn 5p": 8, "the rest": 3}, "shares_within_0.3_eV_of_the_conduction_band_bottom_percent": {"Sr 4d": 45, "Sn 5p": 37, "Se 4p": 7, "Sn 5s": 2, "the rest": 9}, "shares_of_the_highest_filled_state_percent": {"Se 4p": 47, "Sn 5s": 32, "Sr 4d": 12, "Sn 5p": 7, "the rest": 2}, "shares_of_the_lowest_empty_state_percent": {"Sr 4d": 94, "Se 4p": 1, "the rest": 5}}, "ground_state": {"method": "r²SCAN+rVV10", "program": "our DFT code", "energy_above_hull_meV_per_atom": 20, "magnetic_order": "none"}, "notes_on_the_results": {"notes": ["Part of Sn 5p lies far down, among the s bands, which pull its lower mark down to −10.4 eV, and can pull its centre too, which comes out at −3.43 eV, so neither is given as a value."]}, "run_times": {"this_property": ["Our DFT code, r²SCAN+rVV10 single point with density of states, 2 runs (10 atoms, 5×5×5 k-mesh, 11×11×11 k-mesh for the density of states): 56 to 57 s each on 16 vCPUs (AMD EPYC).", "Of these, the runs added for the analysis of the shells (methods run: r²SCAN+rVV10) used 15 vCPU-minutes.", "Of these, the runs added for the analysis of the band edges (methods run: r²SCAN+rVV10) used 15 vCPU-minutes.", "A calculation may also rest on runs that weren't added for it."]}}